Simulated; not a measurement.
{"material": "amorphous SiO₂/largely crystalline HfO₂ with an oxide layer of Y", "family": "dipole layers between amorphous silica and largely crystalline hafnia", "design": {"dopant": "Y", "codopant": null, "share": 50}, "added_cations_1e14_per_cm2": {"Y": 7.26}, "method": "Learned potentials made this structure. NEP89 quenched the two films, and PET-MAD relaxed them, and then, with every mass set to 25 u, melted the middle of the stack at 5000 K, held it at 3200 K for 4.5 ps, cooled it to 1400 K in 9 ps and then to 100 K, and relaxed it. r²SCAN at 500 eV (PAW, Γ point, dipole correction) then relaxed it for up to 12 steps, towards 0.12 eV/Å. Atoms tagged 0 stayed where the potentials put them, and those tagged 2 moved as one body. The undoped stacks' and crystalline oxides' values were calculated beforehand in the DFT code, with the same PAW files. A threshold shift is the vacuum step of a blank, which is the same stack with a layer of HfO₂, less this stack's.", "check_against_measurements": "This method missed its check: for six elements, differences between mean shifts were 0.32 V off, where 0.25 was allowed and predicting no change gives 0.44. That supports a large change's direction, and not its size. The other quantities are unchecked. Measured with Y alone, in other stacks: −0.14 V for 0.1 nm of its oxide, and −0.22 V for 0.7 nm (Zheng et al., IEEE Transactions on Electron Devices, 2022).", "limits": "There is no silicon channel, gate metal or fixed charge, and the layer was put at the interface by hand. The potentials have no explicit long-range electrostatics. PET-MAD's energies favour large dipoles more than r²SCAN's do, so it probably exaggerates differences between layers. The slab's free faces can set its gap. The melt's height is fixed by an assumed volume for each oxide, which the added thickness mostly repeats.", "note": "This is one small glass. Its step scatters from glass to glass by 0.6 to 1.2 V, depending on the layer, so only the mean of many is a prediction. A state's shares are as the DFT code divides it among the atoms, and another division would give other shares.", "zero_of_the_shifts": "The blank only adds HfO₂ to HfO₂, which should shift nothing, yet its vacuum step lies 0.26 ± 0.05 V from that of the stack with no layer, for an unknown cause. So the zero of these shifts is unsure by about that much, and those from the blank were mostly more negative than the measured ones.", "threshold_shift_of_all_cells_V": {"mean": -0.468, "standard_error": 0.07, "cells": 128, "mean_from_the_stack_with_no_layer": -0.203}, "r2SCAN": {"vacuum_step_hafnia_less_silica_eV": -0.826, "slab_gap_eV": 4.388, "highest_filled_state_shares": {"O": 0.95, "Si": 0.0, "Hf": 0.05, "Y": 0.0}, "lowest_empty_state_shares": {"O": 0.42, "Si": 0.0, "Hf": 0.57, "Y": 0.01}, "threshold_shift_V": -0.589, "largest_force_left_eV_per_angstrom": 0.117, "dopants": {"Y": {"effective_coordination_number": 4.79, "oxygen_bond_angstrom": 2.248, "share_of_its_oxygens_on_Si": 0.39, "share_of_its_oxygens_on_Hf": 0.52}}, "Si_O_Si_bridges": 42, "oxygens_on_one_Si": 12, "O_O_bonds": 0}, "structure_from_the_learned_potentials": {"cell_angstrom": [10.5, 10.5, 29.0], "elements": "O O O O O Si Si O Si Si Si O Si Si O O O Si O Si Si O O Si Si Si O O O O O Si O O O O O O O O Si O O O Si O O O O O O O O Si O O O Si Si O Si Si Si O Si O Si O O O O O Hf O O O Hf O Hf O O O O O O O Hf O O O Hf Hf O O O O Hf O O O O O O Hf Hf O Hf O Hf O O Hf O O Hf Hf O O Hf O Hf O Hf O Hf O Hf O O Hf O Hf O O Hf O O O O O O O Hf Hf Y O O Y O O O Y O O Y Y O O O Y Y Y O O", "tags": "10101100000011110010110100110001001100111010000101011100101101001011011021122222121211221221222121211111111222211122211221121112221212122121121111111111111111111111", "positions_angstrom": [[9.447, 7.582, 10.465], [6.463, 9.793, 5.168], [3.731, 6.909, 12.155], [7.145, 3.904, 5.549], [4.07, 8.408, 14.418], [9.447, 0.947, 8.98], [5.062, 9.721, 6.006], [4.737, 3.018, 6.092], [2.286, 0.317, 6.086], [1.471, 7.931, 7.355], [6.609, 5.971, 8.441], [3.157, 4.156, 7.822], [2.617, 5.916, 11.564], [8.521, 6.217, 10.676], [1.189, 7.881, 8.956], [8.011, 2.2, 12.19], [5.326, 6.929, 8.067], [5.747, 4.28, 6.284], [1.096, 6.538, 11.392], [3.699, 2.698, 7.282], [0.627, 7.772, 10.458], [4.102, 2.303, 11.286], [3.79, 0.089, 5.45], [5.088, 2.478, 14.493], [8.681, 3.822, 6.117], [6.807, 9.943, 8.435], [0.022, 0.111, 9.85], [5.485, 0.523, 10.212], [4.597, 8.189, 5.896], [6.177, 4.528, 7.834], [0.676, 4.201, 8.461], [4.128, 1.387, 9.975], [8.748, 3.639, 7.737], [8.982, 10.395, 5.229], [8.445, 6.043, 12.275], [7.044, 6.088, 10.001], [1.889, 9.407, 6.797], [8.011, 6.479, 7.72], [9.602, 2.397, 9.74], [7.855, 0.617, 8.984], [2.181, 4.226, 9.193], [4.516, 2.015, 8.501], [4.009, 9.333, 20.187], [9.978, 0.842, 7.445], [9.97, 1.032, 5.829], [5.452, 10.163, 7.545], [8.366, 7.775, 5.406], [2.471, 4.707, 12.598], [2.732, 6.909, 7.102], [1.268, 9.028, 11.231], [0.962, 0.732, 5.222], [7.265, 10.125, 12.113], [2.773, 0.421, 9.916], [1.406, 0.072, 10.751], [9.45, 2.54, 5.47], [2.49, 1.681, 6.959], [4.86, 9.145, 11.924], [7.912, 9.303, 5.747], [6.026, 9.772, 11.046], [6.638, 8.955, 9.761], [9.066, 6.73, 6.461], [4.691, 7.924, 13.021], [4.341, 6.862, 6.757], [4.889, 5.607, 5.852], [7.471, 1.015, 13.085], [9.337, 5.275, 5.779], [9.734, 3.805, 8.98], [8.568, 0.505, 14.195], [0.046, 7.358, 6.791], [2.873, 5.487, 9.99], [9.314, 4.858, 10.176], [7.828, 9.237, 7.381], [9.544, 9.4, 22.292], [1.777, 9.775, 15.795], [3.761, 7.706, 17.895], [0.157, 0.65, 22.013], [6.876, 7.65, 23.383], [5.724, 2.4, 23.822], [4.285, 2.398, 22.303], [2.916, 9.392, 23.765], [0.888, 7.882, 18.094], [0.472, 5.901, 23.828], [9.504, 2.698, 20.162], [5.725, 5.904, 23.822], [1.884, 3.138, 10.35], [6.758, 5.638, 19.553], [6.876, 4.151, 23.388], [2.915, 5.895, 23.776], [6.207, 7.35, 13.245], [0.158, 4.148, 22.016], [9.542, 2.4, 22.295], [2.599, 7.783, 19.632], [2.879, 0.649, 21.817], [5.405, 4.148, 22.006], [2.916, 2.391, 23.781], [10.371, 8.971, 13.842], [9.543, 5.9, 22.291], [3.748, 2.443, 19.966], [0.473, 2.398, 23.832], [0.568, 5.84, 16.337], [4.244, 4.387, 18.113], [6.721, 2.728, 18.807], [8.434, 7.306, 15.015], [4.962, 2.469, 18.039], [10.396, 9.7, 18.62], [4.064, 6.049, 20.097], [2.496, 2.748, 12.386], [5.406, 7.646, 21.997], [4.287, 5.896, 22.302], [2.882, 7.636, 21.817], [8.163, 2.404, 23.76], [8.004, 7.381, 19.752], [6.478, 9.64, 16.299], [1.566, 6.002, 19.754], [1.624, 7.646, 23.402], [1.623, 4.145, 23.408], [8.132, 4.15, 21.803], [1.323, 3.856, 18.438], [5.261, 6.334, 18.293], [8.132, 0.654, 21.803], [6.873, 0.651, 23.386], [9.332, 5.794, 20.143], [2.914, 0.456, 19.707], [8.164, 9.401, 23.753], [2.845, 4.379, 19.67], [0.579, 2.914, 13.572], [10.333, 2.346, 18.335], [2.88, 4.138, 21.824], [0.474, 9.398, 23.829], [4.289, 9.397, 22.294], [9.235, 4.166, 17.937], [1.625, 0.646, 23.404], [1.501, 9.433, 19.974], [0.16, 7.651, 22.008], [8.032, 4.024, 19.648], [5.725, 9.4, 23.816], [8.164, 5.904, 23.755], [8.895, 7.036, 17.96], [8.134, 7.648, 21.801], [9.309, 9.327, 16.731], [9.235, 9.038, 20.055], [5.403, 0.65, 22.001], [0.104, 5.84, 18.312], [7.528, 7.987, 16.682], [8.037, 0.705, 16.411], [8.709, 4.278, 14.338], [10.159, 1.955, 16.241], [6.905, 5.556, 14.394], [1.4, 0.911, 12.15], [4.034, 0.637, 17.997], [6.225, 6.354, 16.485], [10.437, 3.947, 15.437], [6.505, 8.0, 18.58], [6.062, 1.311, 13.82], [3.96, 9.416, 16.311], [0.548, 0.501, 14.335], [5.407, 2.225, 16.118], [3.53, 2.188, 14.098], [1.203, 0.931, 18.655], [0.37, 8.018, 15.757], [8.489, 8.303, 13.121], [9.394, 3.722, 12.358], [5.559, 3.956, 14.124], [9.058, 0.774, 18.338]]}, "structure_after_r2SCAN": {"cell_angstrom": [10.5, 10.5, 29.0], "elements": "O O O O O Si Si O Si Si Si O Si Si O O O Si O Si Si O O Si Si Si O O O O O Si O O O O O O O O Si O O O Si O O O O O O O O Si O O O Si Si O Si Si Si O Si O Si O O O O O Hf O O O Hf O Hf O O O O O O O Hf O O O Hf Hf O O O O Hf O O O O O O Hf Hf O Hf O Hf O O Hf O O Hf Hf O O Hf O Hf O Hf O Hf O Hf O O Hf O Hf O O Hf O O O O O O O Hf Hf Y O O Y O O O Y O O Y Y O O O Y Y Y O O", "tags": "10101100000011110010110100110001001100111010000101011100101101001011011021122222121211221221222121211111111222211122211221121112221212122121121111111111111111111111", "positions_angstrom": [[9.429, 7.544, 10.455], [6.463, 9.793, 5.168], [3.688, 6.778, 12.084], [7.145, 3.904, 5.549], [3.937, 8.354, 14.229], [9.453, 0.909, 8.98], [5.062, 9.721, 6.006], [4.737, 3.018, 6.092], [2.286, 0.317, 6.086], [1.471, 7.931, 7.355], [6.609, 5.971, 8.441], [3.157, 4.156, 7.822], [2.548, 5.816, 11.536], [8.515, 6.168, 10.639], [1.175, 7.841, 8.948], [7.96, 2.023, 11.968], [5.326, 6.929, 8.067], [5.747, 4.28, 6.284], [1.038, 6.458, 11.374], [3.699, 2.698, 7.282], [0.613, 7.713, 10.447], [4.099, 2.148, 11.29], [3.79, 0.089, 5.45], [5.058, 2.36, 14.33], [8.681, 3.822, 6.117], [6.807, 9.943, 8.435], [0.005, 0.036, 9.84], [5.456, 0.413, 10.079], [4.597, 8.189, 5.896], [6.177, 4.528, 7.834], [0.676, 4.201, 8.461], [4.105, 1.316, 9.929], [8.748, 3.639, 7.737], [8.982, 10.395, 5.229], [8.398, 5.953, 12.217], [7.029, 6.053, 9.995], [1.889, 9.407, 6.797], [8.011, 6.479, 7.72], [9.644, 2.367, 9.722], [7.862, 0.596, 9.005], [2.177, 4.18, 9.168], [4.516, 2.015, 8.501], [3.729, 9.157, 19.848], [9.978, 0.842, 7.445], [9.97, 1.032, 5.829], [5.452, 10.163, 7.545], [8.366, 7.775, 5.406], [2.399, 4.602, 12.556], [2.732, 6.909, 7.102], [1.313, 8.946, 11.195], [0.962, 0.732, 5.222], [7.146, 9.982, 11.976], [2.754, 0.345, 9.826], [1.416, -0.017, 10.697], [9.45, 2.54, 5.47], [2.49, 1.681, 6.959], [4.709, 9.049, 11.741], [7.912, 9.303, 5.747], [5.923, 9.637, 10.919], [6.628, 8.856, 9.674], [9.066, 6.73, 6.461], [4.609, 7.857, 12.876], [4.341, 6.862, 6.757], [4.889, 5.607, 5.852], [7.388, 0.878, 12.887], [9.337, 5.275, 5.779], [9.746, 3.774, 8.957], [8.459, 0.332, 13.99], [0.046, 7.358, 6.791], [2.83, 5.437, 9.97], [9.306, 4.824, 10.129], [7.828, 9.237, 7.381], [9.225, 9.226, 21.967], [1.574, 9.62, 15.66], [3.482, 7.512, 17.576], [-0.162, 0.476, 21.688], [6.557, 7.476, 23.058], [5.405, 2.226, 23.497], [3.966, 2.224, 21.978], [2.597, 9.218, 23.44], [0.617, 7.698, 17.852], [0.153, 5.726, 23.503], [9.222, 2.534, 19.863], [5.406, 5.729, 23.497], [1.934, 3.041, 10.278], [6.478, 5.471, 19.196], [6.558, 3.977, 23.063], [2.596, 5.721, 23.451], [6.13, 7.315, 13.082], [-0.161, 3.974, 21.691], [9.222, 2.226, 21.97], [2.313, 7.607, 19.317], [2.56, 0.474, 21.492], [5.086, 3.974, 21.682], [2.597, 2.217, 23.456], [10.272, 8.845, 13.632], [9.224, 5.726, 21.966], [3.486, 2.284, 19.668], [0.154, 2.224, 23.507], [0.34, 5.694, 16.102], [3.993, 4.206, 17.776], [6.442, 2.545, 18.64], [8.325, 7.155, 14.804], [4.74, 2.313, 17.788], [10.124, 9.551, 18.34], [3.787, 5.879, 19.759], [2.457, 2.639, 12.339], [5.087, 7.472, 21.672], [3.968, 5.722, 21.977], [2.563, 7.462, 21.492], [7.844, 2.23, 23.435], [7.695, 7.224, 19.441], [6.272, 9.502, 16.009], [1.294, 5.813, 19.476], [1.306, 7.472, 23.077], [1.304, 3.971, 23.083], [7.813, 3.976, 21.478], [1.06, 3.699, 18.108], [4.999, 6.161, 17.938], [7.813, 0.48, 21.478], [6.554, 0.477, 23.061], [9.036, 5.636, 19.841], [2.647, 0.293, 19.399], [7.844, 9.227, 23.428], [2.584, 4.212, 19.342], [0.498, 2.796, 13.408], [10.072, 2.18, 18.066], [2.561, 3.964, 21.499], [0.154, 9.224, 23.504], [3.97, 9.222, 21.969], [8.966, 3.998, 17.641], [1.306, 0.472, 23.079], [1.236, 9.274, 19.666], [-0.159, 7.477, 21.683], [7.759, 3.87, 19.35], [5.406, 9.226, 23.491], [7.845, 5.73, 23.43], [8.631, 6.886, 17.68], [7.815, 7.474, 21.476], [9.082, 9.184, 16.466], [8.942, 8.872, 19.741], [5.084, 0.476, 21.676], [-0.171, 5.682, 18.059], [7.312, 7.852, 16.401], [7.766, 0.594, 16.143], [8.58, 4.069, 14.139], [9.973, 1.768, 15.99], [6.832, 5.432, 14.141], [1.399, 0.814, 12.086], [3.787, 0.512, 17.691], [6.02, 6.207, 16.167], [10.304, 3.785, 15.268], [6.214, 7.848, 18.259], [5.994, 1.19, 13.63], [3.766, 9.283, 16.117], [0.404, 0.351, 14.224], [5.46, 2.093, 15.928], [3.478, 2.074, 14.042], [0.941, 0.786, 18.385], [0.169, 7.837, 15.536], [8.384, 8.232, 12.957], [9.323, 3.56, 12.202], [5.492, 3.824, 13.888], [8.785, 0.627, 18.057]]}, "run_times": ["melt and quench of 2 cells with the learned potential PET-MAD, 64 runs (164 atoms): 2,638 to 8,267 s each on 4 vCPUs (AMD EPYC, Intel Xeon).", "r²SCAN relaxation, 128 runs (164 atoms): 107 to 719 s each on 16 vCPUs (AMD EPYC, Intel Xeon).", "HSE06 single point, 4 runs (164 atoms): 399 to 619 s each on 16 vCPUs (AMD EPYC, Intel Xeon)."]}